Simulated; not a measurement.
{"formula": "Sc8RhPd2", "space_group": "C2/m", "property": "optical response and colour of a metal", "method": {"name": "r²SCAN", "program": "dft", "known_error": "In our tests on 21 metals, its reflectance near 633 nm missed the measured one by 4 percentage points in the median, but by 19 to 28 in copper, TiN and AuAl₂, and in an earlier test by 38 in VN."}, "notes": ["The spectrum is that of independent particles, without local fields or spin–orbit coupling. The free electrons' damping isn't calculated, but taken as 0.1 eV. The transitions between bands are smeared by 0.1 eV, and their lifetimes, which would smooth peaks and dips, are left out.", "A reflectance is a flat surface's at normal incidence, and the colour is that of its mirror reflection in daylight. They and ε are means over polarisations. The film is free-standing and has that mean ε, and the sunlight is AM1.5G. The sphere is far smaller than the wavelength, and a value for a range is a mean over photon energy.", "The lowest plasmon is taken as the first energy at which ε₁ rises through zero with an ε₂ under 2, or under 5 if that zero is sharp. The strongest peak of energy loss can lie far higher. Over 8 eV ε₁ often grazes zero, so the plasmon can be many eV wide, and another zero could have counted. Its energy hasn't been tested against measurement."], "structure": {"cell": {"a": 15.891, "b": 4.777, "c": 6.373, "beta": 109.33}, "sites": [["Sc", "4i", 0.0964, 0, 0.4419], ["Sc", "4i", 0.1657, 0, 0.9642], ["Sc", "4i", 0.3042, 0, 0.7035], ["Sc", "4i", 0.4707, 0, 0.2096], ["Rh", "2a", 0, 0, 0], ["Pd", "4i", 0.3182, 0, 0.3049]], "relaxed_in": "r²SCAN", "starting_structure": "a calculated one from the Alexandria database"}, "values": {"unscreened_plasma_energy_of_free_electrons_eV": 1.71, "least_unscreened_plasma_energy_over_polarisations_eV": 1.44, "polarisation_of_plasmon_and_onset": "in the direction in which the crystal conducts best", "lowest_plasmon_eV": 12.57, "interband_onset_eV": null, "reflectance_percent": {"450 nm": 39, "550 nm": 47, "633 nm": 52, "650 nm": 52}, "permittivity_at_633_nm": {"ε1": -0.85, "ε2": 16}, "interband_ε2": {"0.5 eV": 55, "0.75 eV": 39, "1 eV": 30, "1.25 eV": 25, "1.5 eV": 22, "2 eV": 16, "3 eV": 10, "5 eV": 8.2}, "plasmonic_quality_−ε1/ε2_at_633_nm": 0.05, "colour_CIELAB": {"L*": 74, "a*": 2, "b*": 8, "C*": 9}, "sunlight_absorbed_by_an_opaque_piece_percent": 48, "daylight_through_a_10_nm_film_percent": 33, "width_of_hyperbolic_range_eV": 0.0, "absorption_of_a_small_sphere_in_water_um2_per_um3": {"400 to 700 nm": 19, "700 to 1350 nm": 5.8}, "mean_interband_ε2_from_800_to_2500_nm": 33}, "ground_state": {"method": "r²SCAN", "program": "dft", "energy_above_hull_meV_per_atom": 19, "magnetic_order": "none"}, "notes_on_the_results": {"notes": ["The free electrons' plasma energy is 1.71 eV (2.0 along b, 1.7 at 6° from c and 1.4 nearly perpendicular to the bc plane). The plasmon is given for light polarised in the direction in which the crystal conducts best. That polarisation's ε₁ first rises through zero at 0.42 eV, but with an ε₂ of 56 that is too damped to count as a plasmon. The lowest zero that is sharp, or has little loss, is the plasmon at 12.57 eV.", "Up to 8 eV, the mean ε₂ of the transitions between bands has a local peak of 12 at 4.0 eV. For light polarised in the direction in which the crystal conducts best, the ε₂ of the transitions between bands is already over 1 at 0.3 eV, the lowest energy that is looked at, so no onset is given. A clear window, in which it stays under 1 just above the plasmon, is looked for only where the plasmon lies under 5 eV.", "At 633 nm, by axis, ε is −2.0 + 15i at 7° from c, −1.5 + 17i nearly perpendicular to the bc plane and 0.99 + 16i along b. Depending on the polarisation, the reflectance runs from 49 to 53%, a contrast of 4 points.", "The absorption of a small sphere of it in water has no strong, clear peak between 0.5 and 5 eV, but rises to 65 μm² per μm³ by 5 eV. The sphere's plasmon needs ε₁ near −3.5 and a small ε₂.", "From 0.90 eV to 2.55 eV, ε₁ is negative for one polarisation and positive for another, and that is the widest of several such stretches. But to count as hyperbolic it has to be larger in size than ε₂ in both, and no such range is 0.05 eV wide. Within that stretch it comes nearest at 1.20 eV, where ε is −8.6 + 29i at 29° from c and 12 + 24i at 48° from a."]}, "run_times": {"this_property": ["r²SCAN single point with independent-particle optics (11 atoms, 315 k-points, 192 bands, k·p interpolation between the k-points): 78 s on 16 vCPUs (AMD EPYC)."]}}